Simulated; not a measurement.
{"formula": "Ba3Te4O11", "space_group": "P-1", "property": "band gap", "method": {"name": "HSE06, without phonons or spin–orbit coupling, but for the values that name the coupling", "program": "dft"}, "notes": ["HSE06's band edges were sought on its k-mesh, at points where the ground state's bands lie at or near their edges, and where its own levels pointed to a narrower gap. So a place that symmetry doesn't fix is usually taken from those bands, and is only rough.", "The change that spin–orbit coupling makes to the gap is from HSE06 made self-consistent with it.", "Coordinates of k are in the reciprocal axes of the conventional cell."], "values": {"band_gap_eV": 4.45, "gap_type": "indirect, but nearly direct", "valence_top_at": "near k = (0.2, −0.42, 0.4)", "conduction_bottom_at": "near k = (0, 0.33, −0.25)", "least_direct_gap_eV": 4.48, "least_direct_gap_at": "near k = (0, 0.33, −0.25)", "band_gap_with_spin_orbit_eV": 4.43, "gap_type_with_spin_orbit": "indirect", "least_direct_gap_with_spin_orbit_eV": 4.46}, "structure": {"cell": {"a": 7.948, "b": 9.518, "c": 10.079, "alpha": 97.93, "beta": 110.9, "gamma": 103.06}, "sites": [["Ba", "2i", 0.1416, 0.4089, 0.1767], ["Ba", "2i", 0.2839, 0.5432, 0.6269], ["Ba", "2i", 0.3097, 0.015, 0.1131], ["Te", "2i", 0.0497, 0.7596, 0.2829], ["Te", "2i", 0.0776, 0.8773, 0.7029], ["Te", "2i", 0.4391, 0.1935, 0.5387], ["Te", "2i", 0.4716, 0.3078, 0.943], ["O", "2i", 0.0039, 0.0573, 0.1535], ["O", "2i", 0.0581, 0.6771, 0.1082], ["O", "2i", 0.0657, 0.602, 0.3721], ["O", "2i", 0.1474, 0.2787, 0.4129], ["O", "2i", 0.2097, 0.7601, 0.8051], ["O", "2i", 0.264, 0.3518, 0.8104], ["O", "2i", 0.334, 0.8658, 0.3606], ["O", "2i", 0.4, 0.3156, 0.1], ["O", "2i", 0.405, 0.1023, 0.8787], ["O", "2i", 0.4612, 0.6075, 0.3608], ["O", "2i", 0.4817, 0.2069, 0.372]], "relaxed_in": "r²SCAN", "starting_structure": "a measured one from the Crystallography Open Database"}, "ground_state": {"method": "r²SCAN", "program": "dft", "energy_above_hull_meV_per_atom": 0, "band_gap_eV": 3.68, "band_gap_with_spin_orbit_eV": 3.66, "magnetic_order": "none"}, "notes_on_the_results": {"notes": ["At their nearest, the two edges' k-points lie 0.22 Å⁻¹ apart."], "on_the_method": {"known_error": "In our tests on crystals other than halides to which it gave 4 to 6 eV, HSE06 missed 14 measured band gaps by 0.4 eV on average, nearly always too narrow, and 28 edges of absorption by as much, either way."}}, "run_times": {"this_property": ["HSE06 single point with band energies, 2 runs (36 atoms): 28 s (8 k-points, bands at 2 k-points) and 57 s (12 k-points, bands at 10 k-points) on 32 vCPUs (AMD EPYC).", "HSE06+SOC single point with band energies (36 atoms, 8 k-points, bands at 2 k-points): 12 min on 8 vCPUs (AMD EPYC).", "Together these used 2.3 vCPU-hours."]}}